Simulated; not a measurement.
{"what": "The passage of one W atom through monolayer 1H-WS₂ with O in place of one S of the upper face.", "series": ["Metals through monolayer 1H-WS₂ with O in place of one S of the upper face (the metal changes)", "W through openings in monolayer 1H-WS₂ (the opening changes)", "W through sheets with O in place of one chalcogen of the upper face (the sheet changes)"], "method": "Plane-wave PAW DFT in our DFT code, with a smooth cutoff about 540 eV, Gaussian smearing of 0.01 eV, a dipole correction and a search for lower electronic states at each minimum and top. Structures, and every value that names no other method, are from r²SCAN+rVV10 on Γ alone, at its own lattice constant. The values of HSE06+rVV10, rev-vdW-DF2, RPBE are single points at those structures, and not their own minima or saddles. HSE06's rVV10 has our DFT code's own fitted damping. RPBE has no dispersion. Each value under energies includes the change that r²SCAN+rVV10 gave on a Γ-centred 3×3 k-mesh. The periodic cell is neutral, with one guest, and the sheet free-standing, with no substrate, metal film or field. Energies are static, with no zero-point or thermal terms, and with collinear spin and no spin–orbit coupling.", "search": "The learned potential PET-MAD-S 1.6 proposed the structures: it dropped the atom on up to ten spots of each face (or of one, where they're alike) and put it at 16 random places in the sheet, all within 2.4 Å of the defect's middle, and relaxed 8 ways through, of which 3 had their minima relaxed in DFT. The minima and tops given here were then relaxed in r²SCAN+rVV10, with every atom free and the cell fixed, the tops by a climbing elastic band. The atom was also dropped into the widest channel in r²SCAN+rVV10 itself. The path is the lowest over all those hops, which may be joined through copies by symmetry. Hops that looked far lower than the highest weren't climbed. No path was tried on which the atom stays behind in place of one of the sheet's, so a lower route may exist.", "lab_check": "The barriers are unchecked, as we found no measured one for a metal's passage through a known opening. Against related measurements, mostly on supported sheets or bulk crystals, r²SCAN+rVV10 missed two of our marks. Taking a top under the free atom's energy plus 0.3 eV as passable, it gave 4 of 5 reported outcomes (3 of them inferred with DFT's help), but not the only one that was blocked, Au at bilayer silica. For K on graphene it gave a binding 46% (0.46 eV) stronger, and a height just over 7% lower, than those on graphite, against marks of 25% and 7%. It met our marks on 6 bond lengths in graphene's holes (1.2% off on average; 4 are EXAFS fits of N-doped carbon powders) and on adatoms' sites and magnetism (5 of 6 right, but not Co's site).", "known_errors": "The search can miss a lower path or minimum. A second one, with other random starts and twice the effort, moved 5 of 58 random cases' barriers by over 0.1 eV: one down by 0.4 eV (53%), and four up by 8 to 14%. Another learned potential led DFT to a barrier over 0.1 eV lower in 2 of 27 (by 4 to 5%), and to such a deeper minimum in 1 of 28 (by 7% of its binding). Cells about twice as large moved 10 barriers by 0.05 eV on average (1.5% of their mean, but 45% of the smallest), and their binding energies by up to 7%, though the cases that depend most on the k-mesh weren't among them. In 4 cases VASP, on the same structures, differed by up to 0.02 eV in the barrier (at most 8%) and up to 0.13 eV in the binding energy (29% of that one).", "definitions": "A minimum counts if the guest has pulled none of the sheet's atoms from its place and lies within 3.2 Å of the defect's axis, or else only where no other was found. A landing is the lowest such one that an atom dropped from that side relaxed into, which can lie within the sheet, or at which the proposed paths stopped at over 2.1 Å from the middle on that side, if the way from there has the same top. A barrier is the path's top over that landing, so it leaves out the energy to get away again afterwards. The binding energy is the free atom's and the empty sheet's, less that of the deepest minimum that counts, which needn't lie on the path. A height is over the sheet's middle plane, as that lies about the atom. The solid metal is bcc W.", "empty_sheet": {"cell": "W27S53O1", "unstrained_lattice_constant_A": 3.17, "faces_are_alike": false, "widest_straight_channel_radius_to_the_nuclei_A": 1.78, "cell_moment_muB": {"r²SCAN+rVV10": 0.0, "HSE06+rVV10": 0.0, "rev-vdW-DF2": 0.0, "RPBE": 0.0}, "highest_filled_and_lowest_empty_level_from_the_upper_vacuum_eV": {"r²SCAN+rVV10": [-5.95, -4.04], "HSE06+rVV10": [-6.23, -3.89]}, "about": "This is the lowest form that was found from starts near the plain cut. One whose atoms have hopped to other sites could be lower.", "largest_move_as_the_opening_relaxed_A": 0.17}, "free_atom_moment_muB": {"r²SCAN+rVV10": 6.0, "HSE06+rVV10": 6.0, "rev-vdW-DF2": 6.0, "RPBE": 6.0}, "outcome": "A trap lies on the path, out of which the atom has to climb about 3.6 eV in r²SCAN+rVV10, more than the barrier from above. On the way from below the atom meets a trap, out of which it has to climb about 4.2 eV in r²SCAN+rVV10, more than the barrier from that side. In r²SCAN+rVV10 the cell's moment is 4 μB at the upper landing and 0 at the top, so the barrier assumes that the spin changes freely on the way.", "energies": {"barrier_from_above_eV": {"r²SCAN+rVV10": 2.32, "HSE06+rVV10": 2.1, "rev-vdW-DF2": 2.23, "RPBE": 2.44}, "barrier_from_below_eV": {"r²SCAN+rVV10": 1.75, "HSE06+rVV10": 1.46, "rev-vdW-DF2": 1.65, "RPBE": 2.14}, "binding_energy_eV": {"r²SCAN+rVV10": 3.31, "HSE06+rVV10": 3.33, "rev-vdW-DF2": 3.87, "RPBE": 2.6}, "top_over_the_free_atom_eV": {"r²SCAN+rVV10": 0.49, "HSE06+rVV10": 0.2, "rev-vdW-DF2": -0.06, "RPBE": 1.39}, "top_over_the_deepest_minimum_eV": {"r²SCAN+rVV10": 3.8, "HSE06+rVV10": 3.53, "rev-vdW-DF2": 3.81, "RPBE": 3.98}, "deepest_minimum_over_the_solid_metal_eV": {"r²SCAN+rVV10": 5.05}, "top_over_the_solid_metal_eV": {"r²SCAN+rVV10": 8.84}, "deepest_minimum_over_an_adatom_on_the_perfect_sheet_eV": {"r²SCAN+rVV10": -1.89, "HSE06+rVV10": -1.98, "rev-vdW-DF2": -2.24, "RPBE": -1.78}, "top_over_an_adatom_on_the_perfect_sheet_eV": {"r²SCAN+rVV10": 1.91, "HSE06+rVV10": 1.56, "rev-vdW-DF2": 1.56, "RPBE": 2.2}}, "landing_from_above": {"height_A": 2.07, "nearest_neighbours_A": {"O": [1.87], "S": [2.43, 2.43], "W": [2.51, 3.31, 3.32]}, "guest_hirshfeld_moment_muB": 2.31, "guest_bader_charge_e": 1.05, "sheet_bonds_opened": ["O–W from 2.06 to 3.24 Å"], "largest_move_of_a_sheet_atom_A": 0.82, "cell_moment_muB": {"r²SCAN+rVV10": 4.0, "HSE06+rVV10": 4.0, "rev-vdW-DF2": 0.0, "RPBE": 4.0}, "highest_filled_and_lowest_empty_level_from_the_upper_vacuum_eV": {"r²SCAN+rVV10": [-4.61, -4.21], "HSE06+rVV10": [-4.8, -4.01]}}, "landing_from_below": {"height_A": -2.7, "nearest_neighbours_A": {"S": [2.23, 2.35, 2.35], "W": [2.75]}, "guest_hirshfeld_moment_muB": 2.61, "guest_bader_charge_e": 0.89, "sheet_bonds_opened": ["S–W from 2.41 to 3.08 Å"], "largest_move_of_a_sheet_atom_A": 0.61, "cell_moment_muB": {"r²SCAN+rVV10": 4.0, "HSE06+rVV10": 4.0, "rev-vdW-DF2": 4.0, "RPBE": 4.0}, "highest_filled_and_lowest_empty_level_from_the_upper_vacuum_eV": {"r²SCAN+rVV10": [-4.96, -4.31], "HSE06+rVV10": [-5.26, -4.08]}}, "deepest_minimum": {"nearest_neighbours_A": {"W": [2.25, 3.42, 3.42, 3.42, 3.43, 3.44, 3.44], "S": [2.27, 2.27, 2.29]}, "guest_hirshfeld_moment_muB": 0.0, "guest_bader_charge_e": 1.09, "sheet_bonds_opened": ["S–W from 2.41 to 3.50 Å", "S–W from 2.40 to 3.64 Å", "S–W from 2.40 to 3.64 Å"], "largest_move_of_a_sheet_atom_A": 1.06, "cell_moment_muB": {"r²SCAN+rVV10": 0.0, "HSE06+rVV10": 0.0, "rev-vdW-DF2": 0.0, "RPBE": 0.0}, "highest_filled_and_lowest_empty_level_from_the_upper_vacuum_eV": {"r²SCAN+rVV10": [-5.4, -3.95], "HSE06+rVV10": [-5.66, -3.77]}}, "top_of_the_path": {"height_A": -0.52, "nearest_neighbours_A": {"O": [2.03], "S": [2.27, 2.4, 2.65], "W": [2.46, 2.53, 2.7, 3.19]}, "guest_hirshfeld_moment_muB": 0.0, "guest_bader_charge_e": 1.22, "sheet_bonds_opened": ["O–W from 2.06 to 3.50 Å", "S–W from 2.41 to 4.26 Å"], "sheet_bonds_made": ["S–W from 4.07 to 2.61 Å", "S–W from 4.02 to 2.57 Å"], "largest_move_of_a_sheet_atom_A": 1.49, "cell_moment_muB": {"r²SCAN+rVV10": 0.0, "HSE06+rVV10": 0.0, "rev-vdW-DF2": 0.0, "RPBE": 0.0}, "highest_filled_and_lowest_empty_level_from_the_upper_vacuum_eV": {"r²SCAN+rVV10": [-5.19, -4.47], "HSE06+rVV10": [-5.46, -4.34]}, "energy_of_bending_the_sheet_alone_eV": 8.15}, "lower_minimum_with_an_atom_of_the_sheet_out_of_its_place": {"under_the_deepest_that_counts_eV": 1.31, "height_A": 1.94, "from_the_axis_A": 0.68, "nearest_neighbours_A": {"O": [1.71], "S": [2.51, 2.51], "W": [2.62, 2.63, 3.0]}, "sheet_bonds_opened": ["O–W from 2.06 to 3.98 Å", "O–W from 2.06 to 3.98 Å", "O–W from 2.06 to 3.50 Å"]}, "path": {"about": "From above to below, in r²SCAN+rVV10, without the finer mesh. Energies count from the landing from above, and the images' include the smearing's entropy.", "steps": [{"minimum_eV": 0.0, "height_A": 2.07, "nearest_neighbours_A": {"O": [1.87], "S": [2.43, 2.43], "W": [2.51, 3.31, 3.32]}}, {"hop": "not climbed, as it looked far lower than the highest"}, {"minimum_eV": 0.36, "height_A": 2.27, "nearest_neighbours_A": {"O": [2.08], "S": [2.24, 2.55, 2.67], "W": [2.62, 3.25, 3.32]}}, {"hop": "not climbed, as it looked far lower than the highest"}, {"minimum_eV": -0.66, "height_A": 1.47, "nearest_neighbours_A": {"O": [1.99], "S": [2.33, 2.5, 2.51], "W": [2.34, 2.75, 2.86]}}, {"hop": "climbed", "top_eV": 2.11, "images_height_A": [1.47, 1.31, 1.05, 0.98, 0.69, 0.29, -0.06], "images_eV": [-0.66, -0.09, 0.84, 1.12, 1.72, 2.11, 1.72], "images_cell_moment_muB": [0, 0, 0, 0, 0, 0, 0]}, {"minimum_eV": 1.72, "height_A": -0.06, "nearest_neighbours_A": {"O": [2.04], "S": [2.37, 2.46, 2.51, 2.56, 2.57], "W": [2.45, 2.54, 2.54, 3.37]}}, {"hop": "climbed", "top_eV": 2.26, "images_height_A": [-0.06, -0.52, -0.93, -0.9, -1.02, -1.12, -1.49, -2.04], "images_eV": [1.72, 2.26, 2.04, 2.1, 1.87, 0.88, -0.28, -1.97], "images_cell_moment_muB": [0, 0, 0, 0, 0, 0, 0, 0], "its_dips_relaxed": [{"minimum_eV": -1.5, "nearest_neighbours_A": {"W": [2.25, 3.42, 3.42, 3.42, 3.43, 3.44, 3.44], "S": [2.27, 2.27, 2.29]}}]}, {"minimum_eV": -1.97, "height_A": -2.04, "nearest_neighbours_A": {"S": [2.14, 2.48, 2.48], "W": [2.6, 2.6, 3.05]}}, {"hop": "not climbed, as it looked far lower than the highest"}, {"minimum_eV": 0.59, "height_A": -2.7, "nearest_neighbours_A": {"S": [2.23, 2.35, 2.35], "W": [2.75]}}], "crosses_this_far_from_the_axis_A": 1.6, "higher_paths_tops_eV": [2.39, 2.66]}, "structures": {"about": "Cartesian positions in Å, from r²SCAN+rVV10, of the guest and of 24 of the sheet's atoms about its way.", "cell": [[14.265, 8.236, 0.0], [-14.265, 8.236, 0.0], [0.0, 0.0, 17.0]], "empty": ["W 3.15 -1.82 -0.02", "W 1.52 0.88 -0.08", "S 3.10 0.01 1.53", "S 3.17 0.01 -1.59", "W -1.52 0.88 -0.08", "O 0.00 0.00 1.01", "S 0.00 0.00 -1.73", "W -3.16 3.64 0.00", "S -1.55 2.68 1.53", "S -1.60 2.74 -1.59", "W 0.00 3.64 -0.02", "S 1.55 2.68 1.53", "S 1.60 2.74 -1.59", "S 0.00 5.46 1.56", "W 3.16 3.64 0.00", "W -3.15 -1.82 -0.02", "S -1.54 -2.68 1.53", "S -1.57 -2.75 -1.59", "W 0.00 -1.76 -0.08", "S 1.54 -2.68 1.53", "S 1.57 -2.75 -1.59", "W -4.74 0.92 0.00", "S -3.10 0.01 1.53", "S -3.17 0.01 -1.59"], "landing_from_above": ["W -0.97 0.56 2.12", "W 3.19 -1.84 -0.01", "W 1.62 0.85 0.07", "S 3.25 -0.03 1.58", "S 3.16 0.01 -1.55", "W -1.84 1.06 -0.17", "O 0.56 -0.32 1.50", "S -0.06 0.03 -1.45", "W -3.18 3.71 -0.07", "S -1.63 2.83 1.59", "S -1.57 2.88 -1.66", "W -0.01 3.66 0.01", "S 1.55 2.70 1.62", "S 1.58 2.69 -1.50", "S -0.01 5.51 1.57", "W 3.16 3.64 0.04", "W -3.17 -1.83 0.01", "S -1.56 -2.69 1.62", "S -1.54 -2.72 -1.50", "W 0.07 -1.83 0.07", "S 1.65 -2.80 1.58", "S 1.57 -2.74 -1.55", "W -4.81 0.90 -0.07", "S -3.27 -0.01 1.59", "S -3.27 -0.08 -1.66"], "landing_from_below": ["W -1.42 0.82 -2.82", "W 3.16 -1.82 -0.04", "W 1.55 0.88 -0.16", "S 3.07 0.01 1.50", "S 3.25 0.01 -1.61", "W -1.60 0.92 -0.09", "O -0.03 0.02 0.84", "S 0.41 -0.24 -2.12", "W -3.20 3.67 0.03", "S -1.55 2.70 1.52", "S -1.63 2.83 -1.62", "W 0.01 3.65 -0.04", "S 1.54 2.65 1.49", "S 1.61 2.76 -1.64", "S 0.00 5.44 1.56", "W 3.16 3.64 -0.01", "W -3.15 -1.83 -0.04", "S -1.52 -2.66 1.49", "S -1.59 -2.77 -1.64", "W 0.01 -1.78 -0.16", "S 1.53 -2.66 1.51", "S 1.62 -2.82 -1.61", "W -4.77 0.94 0.03", "S -3.11 -0.01 1.52", "S -3.26 0.00 -1.62"], "deepest_minimum": ["W -1.60 0.92 -1.27", "W 3.19 -1.84 -0.06", "W 1.62 0.84 -0.12", "S 3.16 -0.02 1.51", "S 3.26 0.00 -1.63", "W -1.37 0.79 0.97", "O 0.29 -0.17 1.11", "S 0.29 -0.17 -1.95", "W -3.19 3.71 -0.04", "S -1.61 2.97 1.70", "S -1.58 3.13 -1.82", "W -0.01 3.69 -0.02", "S 1.55 2.66 1.51", "S 1.60 2.75 -1.58", "S 0.01 5.50 1.56", "W 3.16 3.64 0.01", "W -3.20 -1.84 -0.02", "S -1.53 -2.67 1.51", "S -1.59 -2.76 -1.58", "W 0.08 -1.83 -0.12", "S 1.59 -2.73 1.51", "S 1.63 -2.82 -1.63", "W -4.81 0.91 -0.04", "S -3.38 -0.09 1.70", "S -3.50 -0.19 -1.82"], "top_of_the_path": ["W -0.50 1.28 -0.67", "W 3.27 -1.89 -0.05", "W 1.91 0.67 -0.18", "S 3.27 -0.10 1.58", "S 3.46 -0.13 -1.71", "W -2.84 1.58 0.03", "O 0.21 0.01 0.75", "S 0.36 -0.25 -2.11", "W -3.15 4.07 0.06", "S -1.53 2.91 1.52", "S -1.66 3.13 -1.67", "W 0.04 3.86 -0.06", "S 1.57 2.58 1.42", "S 1.57 2.64 -1.63", "S 0.04 5.56 1.62", "W 3.16 3.59 -0.04", "W -3.20 -1.91 -0.03", "S -1.49 -2.62 1.48", "S -1.58 -2.76 -1.62", "W 0.10 -1.81 -0.19", "S 1.59 -2.67 1.49", "S 1.69 -2.85 -1.63", "W -5.11 0.60 0.03", "S -3.32 -0.12 1.59", "S -3.34 -0.10 -1.60"]}, "run_times": ["relaxation with r²SCAN+rVV10 in our DFT code (3 atoms): 5 s on 8 vCPUs (AMD EPYC).", "starting structures, relaxed by the learned potential PET-MAD-S 1.6 (81 atoms): 51 s on 4 vCPUs (AMD EPYC).", "r²SCAN+rVV10 relaxations in our DFT code, with searches for lower electronic states, 26 runs (81 to 82 atoms): 87 to 943 s each on 16 vCPUs (AMD EPYC, Intel Xeon).", "a search for resting places and paths, by the learned potential PET-MAD-S 1.6 (82 atoms): 2,968 s on 8 vCPUs (AMD EPYC).", "r²SCAN+rVV10 climbing elastic band in our DFT code, with a search for lower electronic states at its top, 7 runs (82 atoms): 688 to 4,170 s each on 16 vCPUs (AMD EPYC).", "single points in our DFT code, with searches for lower electronic states, by r²SCAN+rVV10, rev-vdW-DF2, RPBE, 6 runs (1 to 82 atoms): 75 to 1,296 s each on 16 vCPUs (AMD EPYC, Intel Xeon).", "HSE06+rVV10 single point in our DFT code, started from r²SCAN+rVV10's, with searches for lower electronic states, 6 runs (1 to 82 atoms): 14 to 62 s each on one H200.", "single points in our DFT code, with searches for lower electronic states, by r²SCAN+rVV10 (81 atoms): 394 s on 16 vCPUs (AMD EPYC).", "r²SCAN+rVV10 relaxation of the solid metal in our DFT code (1 atoms): 14 s on 8 vCPUs (AMD EPYC)."]}